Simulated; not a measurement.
{"formula": "SrCaAg", "space_group": "Cmcm", "property": "relaxed structure and formation energy", "method": {"name": "r²SCAN", "program": "dft", "known_error": "On alloys and other crystals with few anions or none in our tests, it missed measured formation enthalpies by 0.05 eV per atom and volumes by 1.5% on average. Its competing phases and elements may have used any of our builds. Put on one zero, their energies agreed within 0.13 meV per atom in nine of ten, but about one magnetic run in fifty ended in another state."}, "notes": ["A learned potential took the relaxation's first steps, and DFT finished it. No distortion of lower symmetry was looked for, except any that an order of spins or orbitals brings, so the crystal may be unstable against one.", "The hull is built from a list of measured and predicted phases of these elements, in the same method. Most of those were relaxed by a learned potential and then loosely by DFT, which in a few left the potential's cell as it was.", "In our tests the cohesive energies of 22 transition metals missed by 0.4 eV per atom on average, and a compound carries its elements' errors in proportion.", "The states at the Fermi level are averaged over about 0.1 eV.", "The formation energy is relative to fcc Sr (ferromagnetic in r²SCAN, unlike the real metal; the moments lower that metal by about 8 meV per Sr atom), fcc Ca and fcc Ag."], "values": {"formation_energy_eV_per_atom": -0.144, "energy_above_hull_meV_per_atom": 73, "cohesive_energy_eV_per_atom": 2.39, "band_gap_eV": 0.0, "states_at_fermi_level_per_eV_per_atom": 0.81, "unenhanced_sommerfeld_coefficient_mJ_per_K2_per_mol_of_atoms": 1.9, "density_g_per_cm3": 3.82, "volume_Å3_per_atom": 34.15, "magnetic_order": "none", "dimensions_of_bonding": 3, "is_polar": false, "nearest_neighbours_Å": {"Ca–Ag": 3.1, "Sr–Ag": 3.34}, "neighbours": {"Sr": "6 Ag (2 at 3.34 and 4 at 3.51 Å), 2 Ca at 3.83 Å and 4 Sr (2 at 3.90 and 2 at 3.93 Å)", "Ca": "2 Ag at 3.10 Å (78° apart), 6 Ca (4 at 3.78 and 2 at 3.90 Å) and 2 Sr at 3.83 Å", "Ag": "2 Ca at 3.10 Å and 6 Sr (2 at 3.34 and 4 at 3.51 Å)"}, "shortest_distances_of_other_pairs_Å": {"Ag–Ag": 3.9}, "lowest_mixture_of_other_formulas": [{"formula": "Sr2Ca3Ag4", "space_group": "P2_1/c", "share_of_atoms": 0.545, "formation_energy_eV_per_atom": -0.283, "structure_is_from": "Alexandria"}, {"formula": "Ca5Ag3", "space_group": "I4/mcm", "share_of_atoms": 0.242, "formation_energy_eV_per_atom": -0.257, "structure_is_from": "the Materials Project"}, {"formula": "Sr", "share_of_atoms": 0.212}], "energy_above_that_mixture_meV_per_atom": 73}, "structure": {"cell": {"a": 3.9, "b": 18.021, "c": 5.831}, "sites": [["Sr", "4c", 0, 0.0733, 0.25], ["Ca", "4c", 0, 0.789, 0.25], ["Ag", "4c", 0, 0.4229, 0.25]], "relaxed_in": "r²SCAN", "before_relaxation": {"source": "a calculated one from the Alexandria database", "space_group": "Cmcm", "cell": {"a": 3.938, "b": 17.881, "c": 5.849}, "sites": [["Sr", "4c", 0, 0.0745, 0.25], ["Ca", "4c", 0, 0.7851, 0.25], ["Ag", "4c", 0, 0.4213, 0.25]]}}, "notes_on_the_results": {"notes": ["Another structure of this formula, one built by analogy with a form of SrAgHg, in space group Pnma, lies 63 meV per atom below the crystal. That structure has a formation energy of −0.207 eV per atom and 34.0 Å³ per atom, and is listed with 12 atoms in its primitive cell. On its own mesh of k-points, that structure's gap is zero in r²SCAN.", "No lower state came from starting with parallel spins. The first, coarse run had moments, which died in the relaxation."]}, "run_times": {"relaxation_and_ground_state": ["The learned potential PET-MAD, first guess at the structure, which DFT may not use (6 atoms): 11 s on 4 vCPUs (AMD EPYC).", "r²SCAN single point, 5 runs (6 atoms): from 12 s (162 k-points, light settings) to 60 s (162 k-points, spin-polarised, light settings) on 4 vCPUs (Intel Xeon), summing to 2.6 min.", "r²SCAN relaxation, 2 runs (6 atoms, 240 k-points, spin-polarised, 5 steps): 42 s each on 16 vCPUs (Intel Xeon).", "r²SCAN single point with band energies (6 atoms, 240 k-points, bands at 202 k-points): 9 s on 16 vCPUs (Intel Xeon).", "Together these used 36 vCPU-minutes."]}}